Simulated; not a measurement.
{"formula": "SnP2Se6", "space_group": "R3", "property": "orbital make-up of the electronic states", "method": {"name": "r²SCAN+rVV10, with Löwdin's projections of the states", "program": "our DFT code", "known_error": "In our tests on 61 crystals, our DFT code and VASP agreed within 0.05 eV on a centre and 1 point on a share nine times in ten, but another choice of orbitals often changes a share by 10 to 60% of itself, and typically moves a centre by 0.1 eV, or by 0.3 for an early metal's d and 0.7 for a metal's p."}, "notes": ["Our DFT code projects the states on free atoms' orbitals, made orthogonal by Löwdin's method, and our own script averages over energy, so counts and shares are approximate.", "A shell's centre is the mean energy of the middle 80% of its filled states, over all its element's atoms, and its marks are the means around their 10% and 90% points. Its count includes its share of the bonds, so a formally empty shell has one too.", "Energies are from the valence-band top, and states are counted down to −17 eV. A shell may have gaps between its marks, so its centre is a mean and needn't be a level. Weight in a distant band can pull a mark far out, and the centre too.", "The shares of the highest filled and the lowest empty state are means over any states that are degenerate with them. Those within 0.3 eV can differ, since a flatter band nearby can outweigh that state.", "The rest of the states lies in shells that aren't named, such as most elements' outer s, or in no orbital, as between the atoms.", "These states are calculated without spin–orbit coupling, which would split Se 4p and Sn 5p."], "caution": "The crystal's structure or ground state is in some doubt; see the notes after the results.", "structure": {"cell": {"a": 6.359, "c": 20.079}, "sites": [["Sn", "3a", 0, 0, 0], ["P", "3a", 0, 0, 0.2758], ["P", "3a", 0, 0, 0.3876], ["Se", "9b", 0.0018, 0.6614, 0.5796], ["Se", "9b", 0.0036, 0.3362, 0.0852]], "relaxed_in": "r²SCAN+rVV10", "starting_structure": "a calculated one, made by putting other elements into a structure from the Materials Project or the Crystallography Open Database and relaxing it with the learned potential PET-OMat"}, "values": {"filled_shells": {"Sn 5s": {"electrons_per_atom": 1.3, "centre_eV": -7.67, "lower_mark_eV": -12.8, "upper_mark_eV": -4.3}, "Sn 5p": {"electrons_per_atom": 2.1, "centre_eV": null, "lower_mark_eV": null, "upper_mark_eV": -2.0}, "P 3p": {"electrons_per_atom": 3.0, "centre_eV": null, "lower_mark_eV": null, "upper_mark_eV": -2.7}, "Se 4p": {"electrons_per_atom": 4.3, "centre_eV": -2.34, "lower_mark_eV": -6.1, "upper_mark_eV": -0.4}}, "shares_within_0.3_eV_of_the_valence_band_top_percent": {"Se 4p": 95, "P 3p": 1, "the rest": 3}, "shares_within_0.3_eV_of_the_conduction_band_bottom_percent": {"Se 4p": 58, "Sn 5s": 29, "P 3p": 3, "the rest": 11}, "shares_of_the_highest_filled_state_percent": {"Se 4p": 98, "P 3p": 1, "the rest": 2}, "shares_of_the_lowest_empty_state_percent": {"Se 4p": 55, "Sn 5s": 29, "P 3p": 2, "the rest": 14}}, "ground_state": {"method": "r²SCAN+rVV10", "program": "our DFT code", "energy_above_hull_meV_per_atom": 0, "magnetic_order": "none"}, "notes_on_the_results": {"notes": ["Part of Sn 5p lies far down, among the s bands, which pull its lower mark down to −13.5 eV, and can pull its centre too, which comes out at −5.17 eV, so neither is given as a value.", "Part of P 3p lies far down, among the s bands, which pull its lower mark down to −13.2 eV, and can pull its centre too, which comes out at −6.44 eV, so neither is given as a value.", "The remaining notes are on the crystal's structure and ground state.", "At its size, the gap in r²SCAN+rVV10 is typically 20 to 40% too narrow, by our tests, and can be under half the real one."]}, "run_times": {"this_property": ["Our DFT code, r²SCAN+rVV10 single point with density of states (9 atoms, 6×6×6 k-mesh, 11×11×11 k-mesh for the density of states): 41 s on 16 vCPUs (AMD EPYC)."]}}